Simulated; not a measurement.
{"formula": "ScHfTi2As2", "space_group": "I4mm", "property": "electric field gradients and quadrupole couplings", "method": {"name": "r²SCAN", "program": "dft", "known_error": "In our tests on 74 crystals, none a known magnet or with a U, 83 quadrupole couplings lay typically 10% from the measured ones, but small ones can be far off, and in four salts with nearly degenerate d orbitals Fe's Mössbauer splittings were mostly 1.6 to 3 times too large."}, "notes": ["The gradients are for atoms at rest. Vzz is the tensor's principal value of largest size. A coupling is the size of eQVzz/h, for the isotope's tabulated quadrupole moment Q (Stone, IAEA, INDC(NDS)-0833, 2021). A site's number counts its element's sites in the structure's order.", "Spin–orbit coupling is left out, which can move the gradients at and beside Hf. In our tests it moved some heavy elements' by next to nothing, and Bi's in Bi₂Se₃ by over half."], "caution": "Some of these results are doubtful; see the notes after them.", "structure": {"cell": {"a": 3.781, "c": 14.707}, "sites": [["Sc", "2a", 0, 0, 0], ["Hf", "2a", 0, 0, 0.3569], ["Ti", "4b", 0, 0.5, 0.18], ["As", "2a", 0, 0, 0.5472], ["As", "2a", 0, 0, 0.8117]], "relaxed_in": "r²SCAN", "starting_structure": "a calculated one from the Open Quantum Materials Database"}, "values": {"sites": {"Sc": {"Vzz_1e21_V_per_m2": -2.41, "asymmetry": 0.01, "isotope": "45Sc", "quadrupole_coupling_size_MHz": 12.8, "highest_NQR_line_MHz": 2.75}, "Hf": {"Vzz_1e21_V_per_m2": -16.3, "asymmetry": 0.01, "isotope": "177Hf", "quadrupole_coupling_size_MHz": 1327, "highest_NQR_line_MHz": 284}, "Ti": {"Vzz_1e21_V_per_m2": -2.48, "asymmetry": 0.64, "isotope": "49Ti", "quadrupole_coupling_size_MHz": 14.8, "highest_NQR_line_MHz": 3.04}, "As1": {"Vzz_1e21_V_per_m2": 3.59, "asymmetry": 0.02, "Vzz_axis": "along c (towards a neighbouring Hf)", "isotope": "75As", "quadrupole_coupling_size_MHz": 27.0, "highest_NQR_line_MHz": 13.5}, "As2": {"Vzz_1e21_V_per_m2": 0.92, "asymmetry": 0.12, "Vzz_axis": "along c (towards a neighbouring Sc)", "isotope": "75As", "quadrupole_coupling_size_MHz": 6.89, "highest_NQR_line_MHz": 3.45}}}, "ground_state": {"method": "r²SCAN", "program": "dft", "energy_above_hull_meV_per_atom": 8, "magnetic_order": "antiferromagnetic"}, "notes_on_the_results": {"notes": ["By Löwdin's projections, As1's p orbital along the axis of Vzz holds 1.34 electrons, and the two across it 1.36 each on average; As2's p orbital along the axis of Vzz holds 1.32 electrons, and the two across it 1.30 each on average. These counts move charge from anions to cations, so they compare only between sites with like neighbours, and to about 0.03 electron. In our tests an imbalance of under 0.2 electron followed the gradient poorly.", "At Sc, Hf and Ti, a coarser mesh of k-points may change the gradient by up to a quarter, or by 0.04 × 10²¹ V/m² where it is small.", "The gradients are those of the magnetic state, whose order, uneven filling of the orbitals or slight distortion can give a site a gradient or an asymmetry that the structure's symmetry forbids. Where it makes a site's atoms differ, the largest is given. Vzz runs from +3.12 to +3.59 at As1, from +0.63 to +0.92 at As2, from −2.41 to −2.28 at Sc and from −16.3 to −15.4 at Hf. An NQR line leaves out the hyperfine field of that order, which would split it.", "The remaining notes are on the crystal's structure and ground state.", "Only some starts reach its moments, and DFT often gives such a metal moments that the real one lacks, so this one's may not be real.", "In its magnetic order, a distortion shifts atoms by up to 0.02 Å, which is averaged out in the structure that is given."]}, "run_times": {"this_property": ["r²SCAN single point with electric field gradients, 2 runs (24 atoms, spin-polarised): 6.1 min (245 k-points) and 18 min (420 k-points) on 16 vCPUs (AMD EPYC).", "r²SCAN single point (24 atoms, 294 k-points, spin-polarised): 8.4 min on 16 vCPUs (AMD EPYC).", "Together these used 8.7 vCPU-hours."]}}